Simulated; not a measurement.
{"formula": "Ti4Fe8GeSi3", "space_group": "R-3m", "property": "band gap", "method": {"name": "HSE06, without phonons or spin–orbit coupling, but for the values that name the coupling", "program": "dft", "known_error": "In our tests on eight compounds of Cr, Fe, Co or Ni without moments, HSE06's gap was always wider than the measured one, by 0.5 to 2.3 eV, about as much as it lay above plain r²SCAN's."}, "notes": ["Whether the gap is direct is left open, since the calculated cell is nearly 4 copies of a smaller one, whose bands it folds together.", "The remaining notes are on the crystal's structure and ground state.", "r²SCAN puts the magnetic metals Cr, Fe and Co too low in energy beside many of their compounds, so one that has been made can seem unstable, most of all where that element is among its competing phases."], "values": {"band_gap_eV": 1.9, "gap_type": null, "least_direct_gap_eV": null, "band_gap_with_spin_orbit_eV": 1.88}, "structure": {"cell": {"a": 4.007, "c": 39.273}, "sites": [["Ti", "6c", 0, 0, 0.1253], ["Ti", "6c", 0, 0, 0.3756], ["Fe", "6c", 0, 0, 0.0636], ["Fe", "6c", 0, 0, 0.1874], ["Fe", "6c", 0, 0, 0.3116], ["Fe", "6c", 0, 0, 0.4378], ["Ge", "3a", 0, 0, 0], ["Si", "3b", 0, 0, 0.5], ["Si", "6c", 0, 0, 0.2495]], "relaxed_in": "r²SCAN", "starting_structure": "a guess, made by putting other elements into another crystal's structure, and relaxing or resizing it with learned potentials"}, "ground_state": {"method": "r²SCAN", "program": "dft", "energy_above_hull_meV_per_atom": 25, "band_gap_eV": 0.71, "magnetic_order": "none"}, "notes_on_the_results": {"notes": ["The gap with spin–orbit coupling is HSE06's, less the 0.02 eV that the coupling takes from the gap in r²SCAN on this structure."]}, "run_times": {"this_property": ["HSE06 single point with band energies (16 atoms, 100 k-points, bands at 4 k-points): 27 s on 16 vCPUs (AMD EPYC).", "r²SCAN+SOC single point with band energies (16 atoms, 100 k-points, with a search for the band edges over many further k-points): 22 s on 16 vCPUs (AMD EPYC).", "Together these used 13 vCPU-minutes.", "Of these, the runs added for a study of the band edges with spin–orbit coupling (methods run: r²SCAN+SOC) used 5.9 vCPU-minutes.", "A calculation may also rest on runs that weren't added for it."]}}